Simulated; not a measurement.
{"formula": "Ti2VSn", "space_group": "Ama2", "property": "altermagnetism and spin splitting", "method": {"name": "r²SCAN", "program": "dft", "known_error": "Its classing of a given order agreed with a second analysis for all 137 antiferromagnets in our tests, so it is as sure as the calculated order and structure."}, "notes": ["The values leave out spin–orbit coupling.", "The remaining notes are on the crystal's structure and ground state.", "r²SCAN can give a metal moments that are too large, or that the real one lacks, and can choose the wrong order."], "values": {"is_altermagnet": false, "largest_spin_moment_within_a_sphere_μB": 1.81, "best_other_order_less_best_altermagnet_meV_per_magnetic_atom": -114}, "structure": {"cell": {"a": 5.074, "b": 7.387, "c": 7.401}, "sites": [["Ti", "4a", 0, 0, 0], ["Ti", "4b", 0.25, 0.1235, 0.3745], ["V", "4b", 0.25, 0.3785, 0.1166], ["Sn", "4b", 0.25, 0.2466, 0.7479]], "relaxed_in": "r²SCAN", "starting_structure": "a calculated one from the Open Quantum Materials Database"}, "ground_state": {"method": "r²SCAN", "program": "dft", "energy_above_hull_meV_per_atom": 66, "magnetic_order": "antiferromagnetic"}, "notes_on_the_results": {"notes": ["In the calculated order, spins are opposed in all of the V–V pairs at 3.11 Å. The real crystal's pattern can be another.", "It isn't an altermagnet, since a translation takes one spin's atoms to the other's, which makes the two spins' bands the same at every k-point. Of the orders that were searched, the best altermagnet lies 114 meV per V higher. That compares the best order of each sort on the structure and k-points of the search's rougher runs, and so leaves out what each gains by relaxing."]}}